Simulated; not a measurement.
{"formula": "Li8HgAl2", "space_group": "R-3m", "property": "electric field gradients and quadrupole couplings", "method": {"name": "r²SCAN", "program": "dft", "known_error": "In our tests on 74 crystals, 83 quadrupole couplings of various elements lay typically 10% from the measured ones, and within 25% four times in five, though small ones can be far off."}, "notes": ["Spin–orbit coupling is left out, which can move the gradients at and beside Hg. In our tests it moved some heavy elements' by next to nothing, and Bi's in Bi₂Se₃ by over half."], "caution": "Some of these results are doubtful; see the notes after them.", "structure": {"cell": {"a": 4.588, "c": 30.73}, "sites": [["Li", "6c", 0, 0, 0.0896], ["Li", "6c", 0, 0, 0.1758], ["Li", "6c", 0, 0, 0.2657], ["Li", "6c", 0, 0, 0.3634], ["Hg", "3a", 0, 0, 0], ["Al", "6c", 0, 0, 0.457]], "relaxed_in": "r²SCAN", "starting_structure": "a calculated one from the Open Quantum Materials Database"}, "values": {"sites": null}, "ground_state": {"method": "r²SCAN", "program": "dft", "energy_above_hull_meV_per_atom": 17, "magnetic_order": "none"}, "notes_on_the_results": {"notes": ["The gradients are for atoms at rest. Vzz is the tensor's principal value of largest size, in 10²¹ V/m², and η its asymmetry. C_Q is the size of eQVzz/h, for ²⁰¹Hg, which has spin 3/2 and Q = +387 mb (Stone, IAEA, INDC(NDS)-0833, 2021). A site's number counts its element's sites in the structure's order. None is given as a value, since a gradient at Hg didn't settle.", "The gradient at Hg didn't settle, since its Vzz of about +1.95 changes by 2.54 on a coarser mesh of k-points.", "Vzz at other sites: Li1 +0.03, Li2 +0.05, Li3 −0.03, Li4 −0.03, Al −0.82.", "At another element's site that isn't called unsure, a coarser mesh of k-points may change the gradient by up to a quarter, or by 0.04 × 10²¹ V/m² where it is small."]}, "run_times": {"this_property": ["r²SCAN single point with electric field gradients (11 atoms, 1,323 k-points, 800 eV cutoff): 24 s on 16 vCPUs (Intel Xeon).", "r²SCAN single point with electric field gradients (11 atoms, 578 k-points, 800 eV cutoff): 45 s on 4 vCPUs (Intel Xeon).", "Together these used 9.4 vCPU-minutes."]}}